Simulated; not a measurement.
{"formula": "MgB4", "space_group": "Pnma", "property": "barrier to an atom's migration", "of": {"atom": "Mg", "mechanism": "vacancy", "path": "the easiest"}, "method": {"name": "r²SCAN in a supercell, on paths from nudged elastic bands in the learned potential PET-MAD", "program": "The DFT code, with UPET 0.3.1 and ASE 3.30 for the paths", "known_error": "Neutral vacancies in crystals with a gap weren't tested against measurements, but plain r²SCAN missed 15 measured barriers of other vacancies by 0.12 eV on average."}, "notes": ["The barrier is the least energy, above the lowest form of one isolated vacancy, at which the hops that were found join into an endless path. The energy to make the vacancy, its binding to other defects, and zero-point motion are left out.", "The supercell has 80 atoms and repeats every 9.2 Å, with the crystal's lattice held. The supercell is neutral, but its vacancy may pass charge to the crystal's bands, and a real one may be charged.", "The potential's own values come from structures that the learned potential PET-MAD relaxed and DFT didn't. The potential was trained on r²SCAN.", "For such a defect a potential can be much farther from DFT than for a simple ion in a salt.", "Fixed settings of the search for hops, unless a run says otherwise: BFGS relaxes the defect's forms to 0.015 eV/Å or for 150 steps, whichever comes first. A band starts with 5 to 9 images between its ends, and has springs of 1 eV/Å² and the improved tangent. FIRE moves it to 0.3 eV/Å or for 25 steps, and then, with its top image climbing and looser limits for the others, to 0.04 eV/Å or for 80 steps. A band that passes a resting place is split there. A top image that hasn't settled is then moved on its own, by BFGS. A hop is given up if its ends relax to other places, if over 0.12 eV/Å is left on its top image, or if an atom jumps over 2.2 Å between images. In a larger cell BFGS relaxes each form and saddle to 0.01 eV/Å or for 110 steps, with a saddle kept from moving along its band. Any band still running 120 minutes into the search is stopped, and so is any relaxation at 180 minutes.", "Fixed settings of DFT's correction of a hop: it takes up to 10 quasi-Newton steps, which start from the potential's force constants and move no atom over 0.2 Å. They end once the next is predicted to change the energy by under 0.02 eV, or 0.06 after the last that is allowed, and that change is added. A saddle whose first forces reach 0.15 eV/Å (rms) is also tested by a step off it, if any step is left."], "caution": "Some of these results are doubtful; see the notes after them.", "structure": {"cell": {"a": 5.484, "b": 4.38, "c": 7.398}, "sites": [["Mg", "4c", 0.0431, 0.25, 0.1387], ["B", "4c", 0.0521, 0.25, 0.6478], ["B", "4c", 0.2214, 0.25, 0.8477], ["B", "8d", 0.1328, 0.0581, 0.4372]], "relaxed_in": "r²SCAN", "starting_structure": "a measured one from the Crystallography Open Database"}, "values": {"barrier_eV": 0.52, "path_crosses_the_crystal": "along a", "hops_calculated_in_DFT": [{"between": "two Mg sites", "length_Å": 3.2, "direction": "in the ac plane", "saddle_above_the_lowest_form_eV": 0.52}, {"between": "two Mg sites", "length_Å": 3.04, "saddle_above_the_lowest_form_eV": 0.78}], "neighbours_of_the_moving_atom": {"at_the_limiting_saddle": "8 B at 2.18 to 2.37 Å", "nearest_other_atom_there": "B at 2.72 Å", "nearest_B_there_had_they_not_moved": "2.11 to 2.37 Å", "nearest_B_when_it_is_on_its_lattice_site": "11 at 2.36 to 2.75 Å"}, "by_the_learned_potential_alone": {"barrier_without_size_correction_eV": 0.76, "energies_along_the_limiting_hop_without_size_correction_eV": [0.0, 0.35, 0.76, 0.62, 0.3, 0.09, 0.0], "limiting_hop_bows_by_Å": 0.3}}, "ground_state": {"method": "r²SCAN", "program": "dft", "energy_above_hull_meV_per_atom": 0, "magnetic_order": "none"}, "notes_on_the_results": {"notes": ["The barrier isn't corrected for the strain between the defect and its periodic copies, which is often worth 0.1 eV. The potential's correction, from a cell of 320 atoms (14.8 Å), wasn't applied, since the potential is too far from r²SCAN here.", "With the vacancy at rest the supercell has an empty level that is no higher than the top of the crystal's valence band, so the vacancy itself is probably charged.", "The vacancy and the saddle were both started with a spin, and ended with none.", "On the potential's vacancy and saddle, r²SCAN found forces of 0.17 eV/Å (rms). Relaxing them in r²SCAN moved atoms by up to 0.07 Å. That took 1 step for the vacancy and 1 step for the saddle.", "Joining hops into one network in all three directions takes 0.78 eV, by a calculation that rests partly on structures which only the potential relaxed.", "In the supercell the potential has 0.76 eV for the saddle that limits its own easiest path, and on the same structures, with no atom moved, a second potential, PET-OMat, has 0.77 eV.", "The search follows a limited number of forms and hops, and can miss a lower path. Of 3 candidate hops, 2 were followed to a saddle.", "The remaining notes are on the crystal's structure and ground state.", "In r²SCAN, a gap as narrow as this crystal's is often half the real one, or less."]}, "run_times": {"this_property": ["The learned potential PET-MAD, relaxations and nudged elastic bands for a vacancy's hops (79 atoms, at least 2 paths, minima and saddles relaxed again with 319 atoms): 92 s on 16 vCPUs (AMD EPYC).", "The learned potential PET-MAD, finite-difference Hessian to precondition DFT's steps, 3 runs (79 atoms): 47 to 59 s each on 4 vCPUs (Intel Xeon), summing to 2.7 min.", "r²SCAN single point, 8 runs (79 atoms, 9 k-points, spin-polarised): 15 to 30 s each on 16 vCPUs (AMD EPYC), summing to 3.1 min.", "Together these used 85 vCPU-minutes."]}}